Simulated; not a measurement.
{"formula": "C14H14ClNO6", "space_group": "P-1", "property": "orbital make-up of the electronic states", "method": {"name": "r²SCAN+rVV10, with Löwdin's projections of the states", "program": "our DFT code", "known_error": "In our tests on 61 crystals, our DFT code and VASP agreed within 0.05 eV on a centre and 1 point on a share nine times in ten, but another choice of orbitals often changes a share by 10 to 60% of itself, and typically moves a centre by 0.1 eV, or by 0.3 for an early metal's d and 0.7 for a metal's p."}, "notes": ["Our DFT code projects the states on free atoms' orbitals, made orthogonal by Löwdin's method, and our own script averages over energy, so counts and shares are approximate.", "A shell's centre is the mean energy of the middle 80% of its filled states, over all its element's atoms, and its marks are the means around their 10% and 90% points. Its count includes its share of the bonds, so a formally empty shell has one too.", "Energies are from the valence-band top, and states are counted down to −12 eV. A shell may have gaps between its marks, so its centre is a mean and needn't be a level. Weight in a distant band can pull a mark far out, and the centre too.", "The shares of the highest filled and the lowest empty state are means over any states that are degenerate with them. Those within 0.3 eV can differ, since a flatter band nearby can outweigh that state.", "The rest of the states lies in shells that aren't named, such as most elements' outer s, or in no orbital, as between the atoms.", "The remaining notes are on the crystal's structure and ground state.", "In a crystal of molecules, the gap in r²SCAN+rVV10 was typically 35 to 45% narrower than by G₀W₀ in our tests."], "caution": "Some of these results are doubtful; see the notes after them.", "structure": {"cell": {"a": 5.487, "b": 8.973, "c": 14.724, "alpha": 74.04, "beta": 82.18, "gamma": 72.84}, "sites": [["C", "2i", 0.0287, 0.2595, 0.2363], ["C", "2i", 0.0832, 0.6637, 0.0882], ["C", "2i", 0.1899, 0.1728, 0.0308], ["C", "2i", 0.1991, 0.8089, 0.4432], ["C", "2i", 0.2405, 0.0209, 0.1097], ["C", "2i", 0.2737, 0.1363, 0.249], ["C", "2i", 0.2886, 0.8354, 0.5196], ["C", "2i", 0.2986, 0.3382, 0.5123], ["C", "2i", 0.3393, 0.6188, 0.8519], ["C", "2i", 0.3604, 0.7079, 0.3909], ["C", "2i", 0.3726, 0.0331, 0.1892], ["C", "2i", 0.3867, 0.3663, 0.588], ["C", "2i", 0.4375, 0.1249, 0.3236], ["C", "2i", 0.4577, 0.2385, 0.4577], ["H", "2i", 0.0029, 0.8644, 0.4246], ["H", "2i", 0.0644, 0.3338, 0.8542], ["H", "2i", 0.0611, 0.9904, 0.135], ["H", "2i", 0.1076, 0.5585, 0.0608], ["H", "2i", 0.1015, 0.393, 0.4946], ["H", "2i", 0.1619, 0.9104, 0.5618], ["H", "2i", 0.1697, 0.3004, 0.3651], ["H", "2i", 0.2633, 0.6633, 0.1111], ["H", "2i", 0.2637, 0.445, 0.6296], ["H", "2i", 0.2942, 0.5055, 0.8871], ["H", "2i", 0.3324, 0.0481, 0.742], ["H", "2i", 0.3661, 0.9236, 0.0804], ["H", "2i", 0.4343, 0.6558, 0.8987], ["H", "2i", 0.4558, 0.6063, 0.787], ["O", "2i", 0.0166, 0.8084, 0.0135], ["O", "2i", 0.052, 0.6365, 0.7191], ["O", "2i", 0.1064, 0.7461, 0.831], ["O", "2i", 0.3245, 0.2646, 0.0087], ["O", "2i", 0.3445, 0.9742, 0.6682], ["O", "2i", 0.3996, 0.0667, 0.8007], ["N", "2i", 0.3459, 0.2234, 0.382], ["Cl", "2i", 0.2384, 0.6703, 0.299]], "relaxed_in": "r²SCAN+rVV10", "starting_structure": "a measured one from the Crystallography Open Database"}, "values": {"filled_shells": {"C 2p": {"electrons_per_atom": 2.6, "centre_eV": -5.53, "lower_mark_eV": -9.5, "upper_mark_eV": -1.5}, "H 1s": {"electrons_per_atom": 0.6, "centre_eV": -6.0, "lower_mark_eV": -10.0, "upper_mark_eV": -3.2}, "O 2p": {"electrons_per_atom": 4.4, "centre_eV": -4.42, "lower_mark_eV": -8.4, "upper_mark_eV": -1.5}, "N 2p": {"electrons_per_atom": 3.7, "centre_eV": -6.09, "lower_mark_eV": -10.8, "upper_mark_eV": -1.1}, "Cl 3p": {"electrons_per_atom": 5.1, "centre_eV": -3.33, "lower_mark_eV": -6.7, "upper_mark_eV": -1.7}}, "shares_within_0.3_eV_of_the_valence_band_top_percent": {"C 2p": 63, "N 2p": 16, "Cl 3p": 11, "O 2p": 8, "the rest": 1}, "shares_within_0.3_eV_of_the_conduction_band_bottom_percent": {"C 2p": 67, "O 2p": 24, "N 2p": 2, "H 1s": 2, "Cl 3p": 1, "the rest": 4}, "shares_of_the_highest_filled_state_percent": {"C 2p": 64, "N 2p": 17, "O 2p": 9, "Cl 3p": 8, "the rest": 1}, "shares_of_the_lowest_empty_state_percent": {"C 2p": 67, "O 2p": 23, "H 1s": 3, "N 2p": 2, "Cl 3p": 1, "the rest": 4}}, "ground_state": {"method": "r²SCAN+rVV10", "program": "our DFT code", "energy_above_hull_meV_per_atom": 237, "magnetic_order": "none"}, "notes_on_the_results": {"notes": ["What a shell has below the lowest energy that is counted, as in the 2s bands of N, O and F, is left out, so its count can be short. That limit may run through a band here, so the marks and centres of N 2p may depend on it.", "The remaining notes are on the crystal's structure and ground state.", "Its volume ends 5% smaller than in the measured structure from which it began. The calculation leaves out thermal and zero-point expansion."]}, "run_times": {"this_property": ["Our DFT code, r²SCAN+rVV10 single point with density of states (72 atoms, 45 k-points, 308-point k-mesh for the density of states): 6.2 min on 16 vCPUs (Intel Xeon)."]}}